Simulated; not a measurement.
{"material": "Cr(110) on GaN(10−10) (wurtzite structure)", "family": "metal films on ceramics with which they would react", "design": {"metal": "Cr(110)", "substrate": "GaN(10-10)"}, "interface": "Cr(110) on GaN(10−10) (wurtzite structure)", "metal_structure": "bcc", "model": "A clean film on a clean face, at 0 K. It is strained to a common cell with at least six of its atoms to a layer, and never to a smaller one or a multiple of that, even where the two lattices match, so it usually meets the face at many different sites. The work of adhesion is the work to part them, or twice the metal's surface energy if that is less. The contact angle follows from it by the Young–Dupré equation.", "method": "r²SCAN+rVV10 with PAW at 450 eV, in our DFT code. The learned potential PET-MAD searched for the face's reconstruction and the film's placing, and DFT relaxed the lowest that it found, with the ceramic's lower half held and the film's outer layers rigid. There is no dipole correction. Each material's crystal and surface energy, and an insulator's band edges, were calculated once beforehand, and aren't among this design's timed runs.", "check_against_measurements": {"summary": "This method failed its check. On 45 pairs that would react, changes in the work of adhesion were 1.3 J/m² from those of liquid drops, mostly read at second hand, where 0.45 was allowed and predicting none gives 0.94. Under half of the large changes had the right sign. The drops' works were divided by 0.78, for temperature. A real drop lies on the products of its reaction, while this film lies on the unreacted crystal. The angle was not scored, and the height and any barrier are unchecked.", "properties": {}}, "warnings": ["This method makes chromium far too magnetic, with 2.4 to 2.8 μB inside test films and a lattice constant of 2.945 Å in our DFT code, and 2.7 μB and 2.950 Å for the crystal in VASP, against a measured 0.62 μB and 2.884 Å (as quoted by Harris-Lee et al. 2021, arXiv:2103.02532). Held nonmagnetic, in cells of other strains, its surface energy was a quarter higher, and its work to part about 0.1 J/m² higher on three oxides and 1.0 higher on one nitride. So its values needn't be real chromium's.", "The pair was screened for reactions by a potential with no spin, which can miss this metal's."], "work_of_adhesion_J_per_m2": 2.77, "work_to_part_J_per_m2": 2.77, "work_to_part_before_sides_relax_J_per_m2": 3.71, "work_to_part_by_PET_MAD_J_per_m2": 2.85, "given_back_as_sides_relax_J_per_m2": {"film": 0.23, "ceramic": 0.71}, "contact_angle_degrees": 97, "metal_surface_energy_J_per_m2": 3.13, "ceramic_surface_energy_mean_of_both_faces_J_per_m2": 2.07, "first_layer_above_highest_ceramic_atom_angstrom": 1.95, "first_layer_to_nearest_ceramic_atom": {"Cr–Ga": {"least_angstrom": 2.49, "mean_angstrom": 2.72, "film_atoms": 16, "film_atoms_near_the_least": 12, "near_means_within_angstrom": 0.35}, "Cr–N": {"least_angstrom": 2.03, "mean_angstrom": 2.66, "film_atoms": 16, "film_atoms_near_the_least": 6, "near_means_within_angstrom": 0.35}}, "in_the_top_angstrom_of_a_cell_of_the_bare_face": "2 N and 2 Ga", "area_angstrom2": 98.6, "film_principal_strains": [0.0411, -0.0351], "angle_as_laid_between_film_shortest_in_plane_bond_and_face_shortest_repeat_degrees": 7.1, "k_mesh": [4, 2, 1], "electron_barrier_with_HSE06_edges_eV": 1.2, "ceramic_HSE06_gap_on_its_mesh_eV": 3.25, "barrier_range_over_the_middle_atoms_eV": 0.53, "barrier_definition": "The bulk's HSE06 conduction edge, lined up on the electrostatic potential at the slab's middle atoms, less the slab's r²SCAN+rVV10 Fermi level. The range is the span of those atoms' line-ups. That span is between single sites of a thin, relaxed slab, and isn't the mean's error. In 173 test designs the innermost atoms alone moved the mean by at most about 0.25 eV.", "bulk_HSE06_and_r2SCAN_edges_seconds_on_16_CPUs": 12, "structure_relaxed_by_PET_MAD": {"cell_angstrom": [[3.176, 5.173, 0.0], [-12.705, 10.345, 0.0], [0.0, 0.0, 25.437]], "elements": ["Ga", "Ga", "Ga", "Ga", "Ga", "Ga", "N", "N", "N", "N", "N", "N", "Ga", "Ga", "Ga", "Ga", "Ga", "Ga", "N", "N", "N", "N", "N", "N", "Ga", "Ga", "Ga", "Ga", "Ga", "Ga", "N", "N", "N", "N", "N", "N", "Ga", "Ga", "Ga", "Ga", "Ga", "Ga", "N", "N", "N", "N", "N", "N", "Ga", "Ga", "Ga", "Ga", "Ga", "Ga", "N", "N", "N", "N", "N", "N", "Ga", "Ga", "Ga", "Ga", "Ga", "Ga", "N", "N", "N", "N", "N", "N", "Cr", "Cr", "Cr", "Cr", "Cr", "Cr", "Cr", "Cr", "Cr", "Cr", "Cr", "Cr", "Cr", "Cr", "Cr", "Cr", "Cr", "Cr", "Cr", "Cr", "Cr", "Cr", "Cr", "Cr", "Cr", "Cr", "Cr", "Cr", "Cr", "Cr", "Cr", "Cr", "Cr", "Cr", "Cr", "Cr", "Cr", "Cr", "Cr", "Cr", "Cr", "Cr", "Cr", "Cr", "Cr", "Cr", "Cr", "Cr", "Cr", "Cr", "Cr", "Cr", "Cr", "Cr", "Cr", "Cr", "Cr", "Cr", "Cr", "Cr", "Cr", "Cr", "Cr", "Cr"], "positions_angstrom": [[-9.53, 10.504, 5.717], [-6.354, 5.331, 5.717], [-6.354, 10.504, 5.717], [-3.177, 5.331, 5.717], [-0.001, 0.158, 5.717], [-0.001, 5.331, 5.717], [-9.53, 12.298, 5.5], [-6.354, 7.125, 5.5], [-6.354, 12.298, 5.5], [-3.178, 7.125, 5.5], [-0.002, 1.953, 5.5], [-0.002, 7.125, 5.5], [-7.942, 12.916, 6.298], [-4.766, 7.743, 6.298], [-7.942, 7.743, 6.298], [-1.59, 7.743, 6.298], [-11.118, 12.916, 6.298], [-1.59, 2.57, 6.298], [-11.118, 9.685, 6.34], [-4.765, 9.685, 6.34], [-7.942, 9.685, 6.34], [-4.765, 4.512, 6.34], [1.587, 4.512, 6.34], [-1.589, 4.512, 6.34], [-7.941, 10.354, 8.232], [-4.764, 5.181, 8.232], [-4.764, 10.354, 8.232], [-1.588, 5.181, 8.232], [-11.117, 10.354, 8.232], [1.588, 5.181, 8.232], [-7.941, 12.303, 8.232], [-4.764, 7.13, 8.232], [-7.941, 7.13, 8.232], [-1.588, 7.13, 8.232], [-11.117, 12.303, 8.232], [-1.588, 1.957, 8.232], [-9.524, 12.93, 9.099], [-6.354, 7.755, 9.1], [-9.529, 7.754, 9.102], [-3.182, 7.75, 9.099], [0.001, 2.588, 9.104], [-3.176, 2.584, 9.104], [-9.535, 14.885, 9.153], [-6.352, 9.707, 9.168], [-9.518, 9.709, 9.161], [-3.184, 9.701, 9.146], [-0.002, 4.54, 9.156], [-3.17, 4.534, 9.152], [-9.482, 10.341, 11.033], [-3.214, 10.329, 11.01], [-6.365, 10.319, 11.049], [-3.198, 5.158, 11.016], [-9.517, 15.567, 10.994], [-0.002, 5.202, 10.999], [-9.489, 12.288, 10.924], [-6.379, 7.098, 10.928], [-6.364, 12.273, 10.925], [-3.238, 7.089, 10.932], [0.022, 1.974, 10.937], [-0.01, 7.124, 10.937], [-7.927, 12.886, 11.904], [-4.825, 7.703, 11.896], [-7.978, 7.636, 11.896], [-1.648, 7.685, 11.841], [1.65, 2.561, 11.876], [-1.576, 2.534, 11.911], [-11.1, 9.729, 11.918], [-4.773, 9.768, 12.059], [-7.896, 9.674, 12.087], [-4.797, 4.487, 11.892], [1.577, 4.539, 12.0], [-1.574, 4.52, 12.017], [-2.4, 4.364, 13.859], [-0.813, 6.938, 14.123], [-4.374, 8.989, 13.964], [-8.163, 10.658, 13.885], [-11.872, 12.408, 14.16], [-5.987, 6.463, 14.007], [-6.567, 13.127, 14.127], [-10.335, 15.196, 13.822], [-1.562, 1.854, 14.275], [-0.015, 4.572, 13.777], [-3.35, 6.795, 14.002], [-7.1, 8.583, 14.009], [-10.945, 10.305, 13.751], [-1.744, 9.312, 13.803], [-5.403, 11.052, 13.928], [-9.323, 12.694, 14.089], [-0.781, 3.321, 15.922], [0.818, 5.76, 15.959], [-2.735, 7.84, 15.878], [-6.284, 9.794, 15.846], [-9.882, 11.652, 15.903], [-4.268, 5.273, 15.861], [-7.862, 7.203, 15.894], [-8.376, 14.244, 15.841], [-0.201, 8.166, 15.913], [-1.726, 5.528, 15.866], [-5.298, 7.519, 15.86], [-8.937, 9.436, 15.85], [-12.443, 11.282, 15.973], [-3.657, 10.133, 15.871], [-7.28, 12.023, 15.862], [-10.936, 13.94, 15.88], [-2.542, 4.251, 17.855], [-0.954, 6.837, 17.855], [-4.527, 8.777, 17.855], [-8.101, 10.717, 17.855], [-11.674, 12.657, 17.855], [-6.116, 6.191, 17.855], [-6.512, 13.303, 17.855], [-10.086, 15.243, 17.855], [-1.55, 1.988, 17.855], [0.038, 4.574, 17.855], [-3.535, 6.514, 17.855], [-7.108, 8.454, 17.855], [-10.681, 10.394, 17.855], [-1.947, 9.1, 17.855], [-5.52, 11.04, 17.855], [-9.093, 12.98, 17.855], [-0.756, 3.281, 19.937], [0.833, 5.867, 19.937], [-2.741, 7.807, 19.937], [-6.314, 9.747, 19.937], [-9.887, 11.687, 19.937], [-4.329, 5.221, 19.937], [-7.902, 7.161, 19.937], [-8.299, 14.273, 19.937], [-0.16, 8.13, 19.937], [-1.748, 5.544, 19.937], [-5.321, 7.484, 19.937], [-8.895, 9.424, 19.937], [-12.468, 11.363, 19.937], [-3.733, 10.07, 19.937], [-7.307, 12.01, 19.937], [-10.88, 13.95, 19.937]]}, "structure_relaxed_by_DFT": {"cell_angstrom": [[3.176, 5.173, 0.0], [-12.705, 10.345, 0.0], [0.0, 0.0, 25.437]], "elements": ["Ga", "Ga", "Ga", "Ga", "Ga", "Ga", "N", "N", "N", "N", "N", "N", "Ga", "Ga", "Ga", "Ga", "Ga", "Ga", "N", "N", "N", "N", "N", "N", "Ga", "Ga", "Ga", "Ga", "Ga", "Ga", "N", "N", "N", "N", "N", "N", "Ga", "Ga", "Ga", "Ga", "Ga", "Ga", "N", "N", "N", "N", "N", "N", "Ga", "Ga", "Ga", "Ga", "Ga", "Ga", "N", "N", "N", "N", "N", "N", "Ga", "Ga", "Ga", "Ga", "Ga", "Ga", "N", "N", "N", "N", "N", "N", "Cr", "Cr", "Cr", "Cr", "Cr", "Cr", "Cr", "Cr", "Cr", "Cr", "Cr", "Cr", "Cr", "Cr", "Cr", "Cr", "Cr", "Cr", "Cr", "Cr", "Cr", "Cr", "Cr", "Cr", "Cr", "Cr", "Cr", "Cr", "Cr", "Cr", "Cr", "Cr", "Cr", "Cr", "Cr", "Cr", "Cr", "Cr", "Cr", "Cr", "Cr", "Cr", "Cr", "Cr", "Cr", "Cr", "Cr", "Cr", "Cr", "Cr", "Cr", "Cr", "Cr", "Cr", "Cr", "Cr", "Cr", "Cr", "Cr", "Cr", "Cr", "Cr", "Cr", "Cr"], "positions_angstrom": [[-9.53, 10.504, 5.717], [-6.354, 5.331, 5.717], [-6.354, 10.504, 5.717], [-3.177, 5.331, 5.717], [-0.001, 0.158, 5.717], [-0.001, 5.331, 5.717], [-9.53, 12.298, 5.5], [-6.354, 7.125, 5.5], [-6.354, 12.298, 5.5], [-3.178, 7.125, 5.5], [-0.002, 1.953, 5.5], [-0.002, 7.125, 5.5], [-7.942, 12.916, 6.298], [-4.766, 7.743, 6.298], [-7.942, 7.743, 6.298], [-1.59, 7.743, 6.298], [-11.118, 12.916, 6.298], [-1.59, 2.57, 6.298], [-11.118, 9.685, 6.34], [-4.765, 9.685, 6.34], [-7.942, 9.685, 6.34], [-4.765, 4.512, 6.34], [1.587, 4.512, 6.34], [-1.589, 4.512, 6.34], [-7.941, 10.354, 8.232], [-4.764, 5.181, 8.232], [-4.764, 10.354, 8.232], [-1.588, 5.181, 8.232], [-11.117, 10.354, 8.232], [1.588, 5.181, 8.232], [-7.941, 12.303, 8.232], [-4.764, 7.13, 8.232], [-7.941, 7.13, 8.232], [-1.588, 7.13, 8.232], [-11.117, 12.303, 8.232], [-1.588, 1.957, 8.232], [-9.526, 12.934, 9.098], [-6.354, 7.745, 9.112], [-9.531, 7.752, 9.103], [-3.18, 7.748, 9.098], [0.003, 2.58, 9.112], [-3.177, 2.581, 9.103], [-9.534, 14.887, 9.133], [-6.35, 9.699, 9.154], [-9.515, 9.703, 9.133], [-3.187, 9.7, 9.135], [-0.001, 4.533, 9.133], [-3.173, 4.529, 9.131], [-9.483, 10.344, 11.004], [-3.214, 10.305, 11.016], [-6.364, 10.312, 11.035], [-3.201, 5.141, 11.008], [-9.517, 15.554, 10.995], [0.01, 5.186, 10.98], [-9.489, 12.288, 10.906], [-6.382, 7.086, 10.946], [-6.372, 12.264, 10.92], [-3.228, 7.08, 10.912], [0.026, 1.971, 10.946], [-0.01, 7.114, 10.929], [-7.939, 12.926, 11.878], [-4.802, 7.678, 11.892], [-7.99, 7.659, 11.889], [-1.644, 7.677, 11.845], [1.666, 2.567, 11.887], [-1.582, 2.563, 11.871], [-11.085, 9.736, 11.858], [-4.791, 9.749, 12.064], [-7.902, 9.677, 12.045], [-4.803, 4.476, 11.878], [1.582, 4.557, 11.973], [-1.574, 4.528, 11.966], [-2.4, 4.326, 13.906], [-0.833, 6.927, 14.174], [-4.397, 8.948, 13.998], [-8.221, 10.725, 13.874], [-11.819, 12.587, 14.249], [-6.029, 6.387, 14.03], [-6.58, 13.257, 14.124], [-10.264, 15.167, 13.902], [-1.551, 1.972, 14.326], [0.019, 4.571, 13.782], [-3.393, 6.702, 14.037], [-7.101, 8.614, 14.042], [-10.907, 10.313, 13.793], [-1.759, 9.274, 13.869], [-5.47, 11.081, 13.924], [-9.261, 12.905, 14.133], [-0.787, 3.328, 16.206], [0.82, 5.861, 16.204], [-2.721, 7.89, 16.144], [-6.304, 9.818, 16.118], [-9.915, 11.678, 16.156], [-4.278, 5.294, 16.096], [-7.89, 7.22, 16.127], [-8.359, 14.288, 16.122], [-0.172, 8.209, 16.187], [-1.722, 5.583, 16.121], [-5.3, 7.57, 16.121], [-8.936, 9.471, 16.114], [-12.485, 11.328, 16.21], [-3.684, 10.148, 16.113], [-7.321, 12.027, 16.122], [-10.94, 13.966, 16.154], [-2.549, 4.289, 18.251], [-0.961, 6.875, 18.251], [-4.534, 8.815, 18.251], [-8.107, 10.755, 18.251], [-11.68, 12.695, 18.251], [-6.122, 6.229, 18.251], [-6.519, 13.341, 18.251], [-10.092, 15.281, 18.251], [-1.556, 2.026, 18.251], [0.032, 4.612, 18.251], [-3.541, 6.552, 18.251], [-7.115, 8.492, 18.251], [-10.688, 10.432, 18.251], [-1.953, 9.138, 18.251], [-5.526, 11.078, 18.251], [-9.1, 13.018, 18.251], [-0.762, 3.319, 20.333], [0.826, 5.905, 20.333], [-2.747, 7.845, 20.333], [-6.32, 9.785, 20.333], [-9.894, 11.725, 20.333], [-4.335, 5.259, 20.333], [-7.909, 7.199, 20.333], [-8.306, 14.311, 20.333], [-0.166, 8.168, 20.333], [-1.755, 5.582, 20.333], [-5.328, 7.522, 20.333], [-8.901, 9.462, 20.333], [-12.474, 11.401, 20.333], [-3.74, 10.108, 20.333], [-7.313, 12.048, 20.333], [-10.886, 13.988, 20.333]]}, "notes_on_the_results": {"warnings": ["The ceramic's top, from which the height is taken, is at its highest N, and 0.23 Å above the bare face's. Of the atoms in its outer 1 Å, 4 of 12 N have risen by 0.13 to 0.23 Å and 6 of 12 Ga have risen by 0.24 to 0.29 Å. The rest have kept their heights within 0.1 Å.", "By PET-MAD's energies of known phases, these two would react, by 0.04 eV an atom. This is their contact before any new phase has grown."]}, "run_times": ["search of a film's placings with PET-MAD (136 atoms): 65 s on 16 vCPUs (Intel Xeon).", "r²SCAN+rVV10 relaxation of a slab in our DFT code (136 atoms): 604 s on 60 vCPUs (AMD EPYC).", "r²SCAN+rVV10 relaxation of a slab in our DFT code, 5 runs (64 to 72 atoms): 54 to 574 s each on 16 vCPUs (AMD EPYC, Intel Xeon).", "r²SCAN+rVV10 levels of a slab in our DFT code (136 atoms): 100 s on 60 vCPUs (AMD EPYC)."]}